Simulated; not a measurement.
{"material": "YIr₂ on ZnO(0001)", "family": "contacts to zinc oxide and gallium oxide", "design": {"semiconductor": "ZnO", "face": "(0001)", "contact": "YIr2"}, "name": "YIr₂ on ZnO(0001)", "semiconductor": "ZnO", "semiconductor_face": "(0001)", "contact": "YIr2", "contact_structure": "relaxed from COD 2310885", "contact_space_group": "Fd-3m", "spin": "none, so any magnetic order is left out", "terminating_element": null, "segregated_element": null, "method": "Periodic cells of alternating semiconductor and contact, each with two interfaces and its own orientation of the contact, which takes the strain. The learned potential PET-MAD chose each cell's endings and arrangement. Our DFT code then relaxed all but the semiconductor's middle in r²SCAN (PAW, 480 eV). A barrier joins r²SCAN's Fermi level to the bulk's HSE06 band edges through the electrostatic potential in that middle, with spin–orbit coupling in the valence edge. It is the named face's, and the interface energy is the mean of that face's and the opposite one's. The interface energy is against the bulk semiconductor and the strained contact, whose strain energy is the learned potential's, at the chemical potentials given, which are in the middle of any range that is left free, and against the pure element for any added atoms. That with no reservoir has each cell at the potentials that favour it least, of those that the two crystals allow. A relaxation has settled once its forces are under 0.12 eV/Å and the next step promises under 0.03 eV, or once they are under 0.35 eV/Å and two steps have gained under 0.03 eV.", "check_against_measurements": {"summary": "This method failed its comparison with measurements on such contacts. Against published electron barriers of 28 contacts on ZnO and β-Ga₂O₃, it was 0.57 eV off (root mean square), and 0.28 eV too low on average. The difference between two contacts was 0.75 eV off, which is worse than the 0.25 eV of predicting none, as it makes barriers vary with the metal far more than measured ones do. Compounds and interface energies are unchecked. That comparison came before the search was made to favour stoichiometric faces, and a rerun of most of its cases was still worse than predicting none. The calculated gaps of ZnO and β-Ga₂O₃ are only 2.50 and 4.19 eV, against a measured 3.35 (as quoted in Allen's thesis, University of Canterbury, 2008) and 4.88 (as quoted by Mock et al., Physical Review B 96, 245205, 2017), so hole barriers are probably too low. So these values are this method's, and aren't known to be a real contact's.", "properties": {}}, "notes": ["on this polar face the barrier is rough, as the potential's slope in the semiconductor's middle is followed in a straight line to the face", "every interface is clean and at 0 K; the search lets the outer 3 to 4 Å of each crystal mix, which for a reactive metal can take up most or all of the contact, as that may be only 11 Å thick", "the search is short and can miss the lowest arrangement, and the barriers have no image lowering or band bending", "the k-mesh is shifted to leave out the zone's centre, so states at a band's very edge aren't sampled; a negative barrier means that the Fermi level lies in the band, and its size is rough", "VASP supplied the band edges' small steps from the k-mesh to the true extrema, and the spin–orbit shift", "in choosing the cells, any more or less O than a stoichiometric face has was priced at whichever end of the semiconductor's range of chemical potentials favours it least", "the search could add or remove outer atoms, so the element that meets the contact needn't be the one that usually ends this face"], "caution": "Some of these results are doubtful; see the notes after them.", "electron_barrier_eV": 0.49, "hole_barrier_eV": 2.01, "hse06_band_gap_eV": 2.5, "interface_energy_J_per_m2": -3.03, "interface_energy_with_no_reservoir_J_per_m2": 0.17, "values_are": "means over the cells", "cells_without_a_result": 0, "barrier_standard_error_eV": 0.27, "barrier_standard_error_is": "from the 0.27 eV by which such a contact's cells usually scatter", "chemical_potentials_against_the_elements_eV": {"Zn": -1.64, "O": -1.64, "Y": -1.33, "Ir": -0.66}, "cells": [{"contact_face": "(111)", "contact_strains_percent": [5.2, 5.2], "area_angstrom2": 27.3, "formula": "Ir13O27Y11Zn24", "electron_barrier_eV": 0.49, "hole_barrier_eV": 2.01, "interface_energy_J_per_m2": -3.03, "rough_electron_barrier_at_the_opposite_face_eV": -0.31, "depth_of_the_deepest_atom_whose_bonding_differs_from_the_bulks_angstrom": 5.3, "k_mesh": [6, 6, 1], "largest_force_eV_per_angstrom": 0.062, "relaxation_settled": true, "thickest_mixed_layer_angstrom": 2.4, "contact_atoms": 24, "contact_atoms_over_3.6_angstrom_from_the_semiconductors": 15, "structure_from_the_learned_potential": {"lattice_angstrom": [[0.0, 5.61, 0.0], [-4.858, -2.805, 0.0], [-0.765, -0.506, 40.303]], "species": ["Ir", "Ir", "Ir", "Y", "Ir", "Y", "Zn", "Zn", "Zn", "O", "O", "O", "Y", "O", "O", "O", "Zn", "Zn", "Zn", "O", "O", "O", "Zn", "Zn", "Zn", "O", "O", "O", "Zn", "Zn", "Zn", "O", "O", "O", "Zn", "Zn", "Zn", "O", "O", "O", "Zn", "Zn", "Zn", "O", "O", "O", "Zn", "Zn", "Zn", "Zn", "Zn", "Zn", "O", "O", "O", "Y", "Y", "O", "O", "O", "Y", "Ir", "Y", "Ir", "Ir", "Ir", "Y", "Ir", "Y", "Ir", "Ir", "Ir", "Y", "Ir", "Y"], "cartesian_positions_angstrom": [[-0.776, 2.362, -16.157], [-3.251, 0.966, -16.17], [-0.767, 5.149, -16.166], [-3.22, -1.854, -14.838], [-1.626, 0.934, -14.043], [-4.855, 0.94, -13.116], [-0.12, 0.946, -12.087], [-2.37, 2.228, -12.077], [-2.362, -0.364, -12.078], [-4.111, 2.247, -11.354], [-1.507, 3.733, -11.352], [-4.097, -0.365, -11.35], [-4.855, 0.937, -9.713], [-0.006, 1.99, -8.186], [-3.337, 1.805, -8.186], [-1.512, 4.623, -8.188], [-1.75, 2.736, -7.497], [-3.111, -0.079, -7.497], [-4.853, -2.655, -7.496], [-3.22, -0.011, -5.539], [0.001, 0.023, -5.538], [-1.64, 2.795, -5.539], [-0.001, 1.89, -4.898], [-1.602, 4.665, -4.898], [-3.256, 1.859, -4.898], [0.0, 1.87, -2.929], [-1.619, 4.675, -2.929], [-3.239, 1.87, -2.929], [-3.239, 0.0, -2.296], [0.0, 0.0, -2.296], [-1.619, 2.805, -2.296], [-3.239, 0.0, -0.316], [0.0, 0.0, -0.316], [-1.619, 2.805, -0.316], [0.0, 1.87, 0.316], [-1.619, 4.675, 0.316], [-3.239, 1.87, 0.316], [0.0, 1.87, 2.296], [-1.619, 4.675, 2.296], [-3.239, 1.87, 2.296], [-3.239, 0.0, 2.929], [0.0, 0.0, 2.929], [-1.619, 2.805, 2.929], [-3.223, 0.024, 4.884], [-0.041, -0.019, 4.89], [-1.611, 2.805, 4.965], [0.025, 1.859, 5.509], [-1.639, 4.688, 5.698], [-3.265, 1.882, 5.607], [-3.489, 1.299, 7.99], [-3.56, -1.716, 7.593], [-6.033, -3.416, 8.185], [-3.24, -1.883, 9.49], [-4.922, 0.891, 9.393], [-1.944, 0.855, 9.292], [-1.677, 2.662, 10.484], [-3.36, -0.091, 10.709], [-3.093, 1.628, 12.053], [-5.027, -0.673, 12.077], [-2.133, 4.258, 12.262], [-4.031, -2.315, 13.14], [-2.386, 0.44, 13.697], [-5.694, 0.458, 13.919], [-3.037, 1.978, 15.663], [-5.597, -2.272, 15.707], [-3.171, -0.908, 15.72], [-5.608, 0.486, 17.24], [-4.08, -2.398, 17.821], [-2.376, 0.487, 18.304], [-4.791, 1.829, 19.895], [-2.343, 3.31, 19.875], [-4.747, -0.888, 19.884], [-2.378, 0.446, 21.573], [-5.666, 0.404, 21.999], [-4.004, -2.365, 22.377]]}, "structure_relaxed_in_r2scan": {"lattice_angstrom": [[0.0, 5.61, 0.0], [-4.858, -2.805, 0.0], [-0.713, -0.599, 40.274]], "species": ["Ir", "Ir", "Ir", "Y", "Ir", "Y", "Zn", "Zn", "Zn", "O", "O", "O", "Y", "O", "O", "O", "Zn", "Zn", "Zn", "O", "O", "O", "Zn", "Zn", "Zn", "O", "O", "O", "Zn", "Zn", "Zn", "O", "O", "O", "Zn", "Zn", "Zn", "O", "O", "O", "Zn", "Zn", "Zn", "O", "O", "O", "Zn", "Zn", "Zn", "Zn", "Zn", "Zn", "O", "O", "O", "Y", "Y", "O", "O", "O", "Y", "Ir", "Y", "Ir", "Ir", "Ir", "Y", "Ir", "Y", "Ir", "Ir", "Ir", "Y", "Ir", "Y"], "cartesian_positions_angstrom": [[-0.732, 2.325, -16.195], [-3.268, 0.999, -16.204], [-0.696, 5.214, -16.226], [-3.162, -1.826, -14.895], [-1.658, 0.913, -14.099], [-4.849, 0.934, -13.112], [-0.095, 0.936, -12.154], [-2.382, 2.239, -12.12], [-2.378, -0.39, -12.105], [-4.113, 2.246, -11.346], [-1.52, 3.724, -11.337], [-4.107, -0.384, -11.336], [-4.861, 0.932, -9.732], [-0.011, 1.991, -8.17], [-3.339, 1.801, -8.174], [-1.512, 4.623, -8.173], [-1.75, 2.739, -7.499], [-3.118, -0.078, -7.499], [-4.852, -2.661, -7.5], [-3.221, -0.012, -5.534], [0.001, 0.022, -5.535], [-1.64, 2.795, -5.534], [-0.002, 1.89, -4.901], [-1.602, 4.666, -4.901], [-3.256, 1.859, -4.901], [0.0, 1.87, -2.929], [-1.619, 4.675, -2.929], [-3.239, 1.87, -2.929], [-3.239, 0.0, -2.296], [0.0, 0.0, -2.296], [-1.619, 2.805, -2.296], [-3.239, 0.0, -0.316], [0.0, 0.0, -0.316], [-1.619, 2.805, -0.316], [0.0, 1.87, 0.316], [-1.619, 4.675, 0.316], [-3.239, 1.87, 0.316], [0.0, 1.87, 2.296], [-1.619, 4.675, 2.296], [-3.239, 1.87, 2.296], [-3.239, 0.0, 2.929], [0.0, 0.0, 2.929], [-1.619, 2.805, 2.929], [-3.222, 0.038, 4.882], [-0.049, -0.012, 4.89], [-1.601, 2.804, 4.927], [0.031, 1.867, 5.489], [-1.642, 4.678, 5.71], [-3.255, 1.898, 5.612], [-3.476, 1.119, 7.962], [-3.319, -1.906, 7.573], [-5.921, -3.435, 8.183], [-3.255, -1.958, 9.502], [-4.915, 0.821, 9.392], [-1.925, 0.773, 9.308], [-1.681, 2.601, 10.486], [-3.355, -0.162, 10.703], [-3.162, 1.589, 12.04], [-5.028, -0.724, 12.115], [-2.13, 4.182, 12.249], [-4.001, -2.347, 13.153], [-2.336, 0.45, 13.661], [-5.665, 0.452, 13.907], [-2.998, 1.968, 15.673], [-5.593, -2.231, 15.721], [-3.159, -0.89, 15.71], [-5.576, 0.494, 17.252], [-4.048, -2.465, 17.775], [-2.346, 0.487, 18.275], [-4.81, 1.816, 19.869], [-2.333, 3.338, 19.829], [-4.706, -0.905, 19.85], [-2.38, 0.397, 21.531], [-5.714, 0.292, 21.966], [-3.989, -2.42, 22.305]]}}], "notes_on_the_results": {"notes": ["in cell 1 one or more of the contact's atoms have at least four O neighbours, as in their oxide, which the mixed layer's thickness can miss; the barrier is that of this reacted interface", "in cell 1 the two interfaces together hold much more O than the semiconductor's formula gives, as the search could add and remove atoms; a real contact with less O to draw on could have another barrier", "in its cell the two crystals have mixed, so the interface isn't abrupt: the barrier there is that of the mixed layer found, and not of the contact's own crystal and face, and the interface energy includes the heat of that reaction, as far as this thin cell and short search let it go", "the search could add or remove atoms at the chemical potentials given, as if from a reservoir, and the interface energy includes what that gained; had the two crystals been their only source, with pure elements left over, the same cells would give 0.17 J/m², or less if those elements reacted in turn"]}, "run_times": ["structure search with the learned potential PET-MAD (75 atoms): 469 s on 16 vCPUs (AMD EPYC).", "r²SCAN relaxation in our DFT code (75 atoms): 528 s on 16 vCPUs (Intel Xeon).", "r²SCAN single point in our DFT code (75 atoms): 199 s on 16 vCPUs (AMD EPYC)."]}